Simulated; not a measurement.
{"formula": "Ta4Nb3W2", "space_group": "C2/m", "property": "electric field gradients and quadrupole couplings", "method": {"name": "r²SCAN", "program": "dft", "known_error": "In our tests on 74 crystals, 83 quadrupole couplings of various elements lay typically 10% from the measured ones, and within 25% four times in five, though small ones can be far off."}, "notes": ["The gradients are for atoms at rest. Vzz is the tensor's principal value of largest size. A coupling is the size of eQVzz/h, for the isotope's tabulated quadrupole moment Q (Stone, IAEA, INDC(NDS)-0833, 2021). A site's number counts its element's sites in the structure's order.", "Spin–orbit coupling is left out, which can move the gradients at and beside Ta and W. In our tests it moved some heavy elements' by next to nothing, and Bi's in Bi₂Se₃ by over half.", "We haven't compared a gradient at W with measurement, so the known error doesn't cover it."], "caution": "Some of these results are doubtful; see the notes after them.", "structure": {"cell": {"a": 13.965, "b": 3.252, "c": 7.307, "beta": 108.63}, "sites": [["Ta", "4i", 0.2212, 0, 0.3258], ["Ta", "4i", 0.444, 0, 0.6646], ["Nb", "2a", 0, 0, 0], ["Nb", "4i", 0.1124, 0, 0.6744], ["W", "4i", 0.3315, 0, 0.0011]], "relaxed_in": "r²SCAN", "starting_structure": "a calculated one from the Alexandria database"}, "values": {"sites": {"Ta1": {"Vzz_1e21_V_per_m2": 6.31, "asymmetry": 0.46, "isotope": "181Ta", "quadrupole_coupling_size_MHz": 484, "highest_NQR_line_MHz": 101}, "Ta2": {"Vzz_1e21_V_per_m2": 3.36, "asymmetry": 0.15, "isotope": "181Ta", "quadrupole_coupling_size_MHz": 257, "highest_NQR_line_MHz": 55.0}, "Nb1": {"Vzz_1e21_V_per_m2": -3.43, "asymmetry": 0.57, "Vzz_axis": "along a", "isotope": "93Nb", "quadrupole_coupling_size_MHz": 26.5, "highest_NQR_line_MHz": 4.3}, "Nb2": {"Vzz_1e21_V_per_m2": -1.68, "asymmetry": 0.71, "Vzz_axis": "at 36° to its shortest bond (to W)", "isotope": "93Nb", "quadrupole_coupling_size_MHz": 13.0, "highest_NQR_line_MHz": 2.07}, "W": {"Vzz_1e21_V_per_m2": -4.3, "asymmetry": 0.55}}}, "ground_state": {"method": "r²SCAN", "program": "dft", "energy_above_hull_meV_per_atom": 37, "magnetic_order": "none"}, "notes_on_the_results": {"notes": ["By Löwdin's projections, Nb1's d orbitals hold 4.38 electrons, and dxy + dx²−y² − (dxz + dyz)/2 − dz² is +0.06, with z along the axis of Vzz; Nb2's d orbitals hold 4.43 electrons, and dxy + dx²−y² − (dxz + dyz)/2 − dz² is +0.02, with z along the axis of Vzz. These counts move charge from anions to cations, so they compare only between sites with like neighbours, and to about 0.03 electron. A positive imbalance makes Vzz more positive, but uneven p orbitals, which aren't counted, often outweigh it.", "At Ta1, Ta2 and W, a coarser mesh of k-points may change the gradient by up to a quarter, or by 0.04 × 10²¹ V/m² where it is small."]}, "run_times": {"this_property": ["r²SCAN single point with electric field gradients, 2 runs (9 atoms): 18 s (1,323 k-points) and 31 s (2,673 k-points) on 16 vCPUs (AMD EPYC).", "r²SCAN single point (9 atoms, 525 k-points): 13 s on 16 vCPUs (AMD EPYC).", "Together these used 17 vCPU-minutes."]}}